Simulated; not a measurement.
{"formula": "ZnTi2O2(PO4)2", "space_group": "Fdd2", "property": "phonon spectrum", "method": {"name": "harmonic phonons by finite displacements in r²SCAN", "program": "The DFT code for the forces and phonopy 4.13 for the dynamical matrices, with our own scripts for the force constants, their interpolation and the sums", "known_error": "In our tests of r²SCAN on insulators without moments, the highest optical frequency at Γ, without any longitudinal shift, was typically 1.3% from the measured one (91 crystals) and the entropy at 298 K 1.2% (62), with nine in ten within about 6 and 4%, but one soft polar mode was 30% too low. Those tests had phonopy's usual interpolation, and not this one, which hasn't been tested against measurement. It's least sure for the softest sound waves, which it can make too stiff or too soft, and so for the displacements, above all in layers, chains or molecules."}, "notes": ["The force constants are from frozen waves at 5 distinct wavevectors, on a superlattice that is at least 13 Å across.", "The LO–TO splitting is from Born charges and ε∞ found by perturbation theory with r²SCAN.", "The optical frequencies at Γ are without the shift of the longitudinal modes.", "The sums over the modes are given whether or not the crystal survives to each temperature, and leave out anharmonicity and thermal expansion.", "An instability between the calculated wavevectors could be missed, as could a weak one to a uniform strain.", "The Debye temperature is that of a Debye spectrum with the same mean frequency, and can lie far from the usual one, which rests on the sound waves.", "Wavevectors q are in the reciprocal axes of the conventional cell. After ≡ comes the shortest equivalent one.", "The remaining notes are on the crystal's structure and ground state.", "In a wide-gap oxide of Ti, V, Nb, Ta, Mo or W, the gap in r²SCAN is typically 0 to 15% below the measured edge of absorption, by our tests."], "values": {"has_imaginary_modes": false, "highest_frequency_cm-1": 1225, "optical_frequencies_at_gamma_cm-1": [84, 94, 94, 104, 106, 109, 116, 124, 126, 130, 132, 150, 153, 163, 164, 165, 170, 178, 189, 191, 204, 216, 217, 224, 231, 240, 250, 253, 254, 267, 275, 286, 288, 308, 316, 324, 331, 333, 347, 355, 358, 371, 386, 386, 392, 410, 417, 419, 432, 446, 446, 450, 454, 523, 531, 533, 540, 552, 557, 560, 570, 613, 615, 620, 627, 658, 660, 661, 667, 805, 831, 892, 902, 917, 958, 972, 984, 992, 1018, 1058, 1075, 1086, 1090, 1160, 1169, 1172, 1200], "highest_longitudinal_frequency_at_gamma_cm-1": 1225, "frequencies_at_zone_boundary_cm-1": {"q = (1/2, 1/2, 1/2)": [43, 61, 73, 83, 90, 95, 104, 105, 114, 117, 130, 139, 140, 147, 149, 156, 158, 164, 167, 175, 180, 192, 197, 209, 212, 218, 225, 239, 242, 246, 251, 255, 267, 280, 286, 306, 308, 312, 316, 324, 345, 349, 361, 376, 384, 392, 400, 407, 410, 420, 433, 442, 447, 452, 454, 475, 486, 524, 540, 548, 549, 552, 566, 613, 616, 616, 631, 657, 658, 669, 672, 770, 775, 825, 902, 924, 930, 952, 974, 988, 996, 1003, 1066, 1085, 1088, 1139, 1158, 1164, 1207, 1216], "q = (0, 1, 0)": [50, 50, 65, 65, 94, 94, 100, 100, 116, 116, 119, 119, 142, 142, 149, 149, 156, 156, 172, 172, 186, 186, 194, 194, 219, 219, 228, 228, 248, 248, 259, 259, 273, 273, 284, 284, 315, 315, 321, 321, 339, 339, 351, 351, 384, 384, 402, 402, 404, 404, 433, 433, 446, 446, 467, 467, 528, 528, 543, 543, 552, 552, 569, 569, 612, 612, 625, 625, 655, 655, 670, 670, 837, 837, 898, 898, 966, 966, 984, 984, 1022, 1022, 1065, 1065, 1090, 1090, 1171, 1171, 1196, 1196], "q = (1, 0, 0)": [52, 52, 69, 69, 96, 96, 110, 110, 124, 124, 135, 135, 142, 142, 152, 152, 166, 166, 188, 188, 189, 189, 199, 199, 212, 212, 220, 220, 246, 246, 246, 246, 279, 279, 294, 294, 310, 310, 323, 323, 339, 339, 367, 367, 401, 401, 410, 410, 417, 417, 435, 435, 444, 444, 458, 458, 495, 495, 541, 541, 559, 559, 615, 615, 624, 624, 655, 655, 669, 669, 747, 747, 803, 803, 891, 891, 944, 944, 990, 990, 999, 999, 1078, 1078, 1114, 1114, 1154, 1154, 1208, 1208], "q = (0, 0, 1) ≡ (1, 1, 0)": [58, 58, 64, 64, 103, 103, 103, 103, 119, 119, 141, 141, 141, 141, 154, 154, 167, 167, 177, 177, 181, 181, 202, 202, 218, 218, 228, 228, 230, 230, 268, 268, 271, 271, 303, 303, 304, 304, 321, 321, 341, 341, 368, 368, 394, 394, 414, 414, 417, 417, 439, 439, 446, 446, 461, 461, 477, 477, 546, 546, 559, 559, 618, 618, 622, 622, 661, 661, 664, 664, 750, 750, 797, 797, 897, 897, 939, 939, 988, 988, 1000, 1000, 1076, 1076, 1114, 1114, 1153, 1153, 1208, 1208]}, "dispersion_cm-1": {"(ζ, 0, 0)": {"ζ = 0": [0, 0, 0, 84, 94, 94, 104, 106, 109, 119, 124, 126, 129, 132, 150, 153, 163, 164, 167, 170, 181, 189, 191, 204, 216, 217, 224, 237, 240, 250, 253, 267, 268, 275, 287, 288, 316, 316, 324, 331, 333, 347, 355, 361, 371, 386, 387, 392, 415, 417, 419, 432, 446, 450, 454, 477, 523, 533, 540, 552, 557, 559, 570, 613, 615, 620, 624, 658, 660, 660, 661, 752, 805, 831, 892, 902, 917, 972, 973, 992, 1005, 1018, 1058, 1086, 1091, 1114, 1160, 1172, 1200, 1204], "ζ = 1/2*": [48, 49, 64, 75, 87, 98, 105, 108, 116, 118, 125, 137, 145, 146, 151, 156, 158, 159, 166, 168, 187, 195, 195, 204, 210, 213, 232, 234, 238, 245, 251, 259, 273, 281, 285, 295, 311, 316, 324, 327, 336, 350, 350, 371, 374, 388, 394, 405, 418, 418, 426, 429, 447, 447, 453, 479, 513, 529, 542, 546, 557, 562, 614, 615, 618, 622, 628, 657, 659, 666, 668, 766, 794, 827, 890, 896, 929, 962, 981, 993, 1000, 1010, 1066, 1082, 1106, 1112, 1155, 1164, 1204, 1208], "ζ = 1": [52, 52, 69, 69, 96, 96, 110, 110, 124, 124, 135, 135, 142, 142, 152, 152, 166, 166, 188, 188, 189, 189, 199, 199, 212, 212, 220, 220, 246, 246, 246, 246, 279, 279, 294, 294, 310, 310, 323, 323, 339, 339, 367, 367, 401, 401, 410, 410, 417, 417, 435, 435, 444, 444, 458, 458, 495, 495, 541, 541, 559, 559, 615, 615, 624, 624, 655, 655, 669, 669, 747, 747, 803, 803, 891, 891, 944, 944, 990, 990, 999, 999, 1078, 1078, 1114, 1114, 1154, 1154, 1208, 1208]}, "(0, ζ, 0)": {"ζ = 0": [0, 0, 0, 84, 94, 94, 104, 109, 110, 116, 125, 126, 129, 132, 153, 156, 163, 165, 167, 170, 178, 189, 191, 216, 217, 220, 224, 231, 245, 250, 253, 254, 267, 275, 286, 288, 308, 316, 324, 331, 334, 350, 355, 358, 371, 386, 387, 392, 410, 417, 419, 446, 446, 446, 450, 487, 523, 531, 533, 542, 552, 560, 563, 570, 614, 615, 620, 627, 658, 661, 667, 667, 831, 848, 892, 902, 958, 972, 984, 985, 1018, 1026, 1058, 1075, 1086, 1091, 1169, 1172, 1192, 1200], "ζ = 1/2*": [33, 33, 44, 79, 88, 93, 102, 106, 113, 119, 120, 126, 133, 139, 149, 155, 156, 164, 171, 176, 177, 190, 191, 203, 216, 222, 224, 231, 245, 252, 253, 264, 265, 274, 285, 287, 309, 316, 325, 325, 337, 345, 350, 353, 384, 385, 387, 397, 409, 413, 424, 441, 443, 448, 457, 480, 525, 530, 537, 545, 549, 558, 566, 570, 613, 614, 622, 626, 656, 658, 669, 669, 832, 844, 894, 901, 961, 970, 984, 985, 1020, 1025, 1059, 1071, 1088, 1090, 1169, 1172, 1193, 1199], "ζ = 1": [50, 50, 65, 65, 94, 94, 100, 100, 116, 116, 119, 119, 142, 142, 149, 149, 156, 156, 172, 172, 186, 186, 194, 194, 219, 219, 228, 228, 248, 248, 259, 259, 273, 273, 284, 284, 315, 315, 321, 321, 339, 339, 351, 351, 384, 384, 402, 402, 404, 404, 433, 433, 446, 446, 467, 467, 528, 528, 543, 543, 552, 552, 569, 569, 612, 612, 625, 625, 655, 655, 670, 670, 837, 837, 898, 898, 966, 966, 984, 984, 1022, 1022, 1065, 1065, 1090, 1090, 1171, 1171, 1196, 1196]}, "(0, 0, ζ)": {"ζ = 0": [0, 0, 0, 84, 94, 94, 104, 106, 109, 116, 124, 126, 130, 132, 150, 156, 163, 164, 165, 170, 178, 189, 204, 210, 216, 217, 225, 231, 240, 250, 253, 254, 270, 275, 286, 308, 312, 324, 331, 333, 347, 355, 358, 370, 371, 386, 386, 398, 410, 419, 424, 432, 446, 446, 450, 454, 531, 533, 540, 552, 557, 560, 570, 613, 615, 618, 627, 645, 660, 661, 667, 688, 805, 831, 897, 902, 917, 958, 984, 992, 1004, 1018, 1075, 1086, 1091, 1116, 1160, 1169, 1200, 1225], "ζ = 1/2*": [41, 59, 77, 78, 81, 99, 106, 116, 117, 120, 126, 134, 142, 148, 151, 155, 163, 167, 170, 173, 186, 189, 200, 206, 210, 214, 224, 236, 242, 249, 251, 259, 260, 276, 298, 303, 310, 311, 329, 331, 334, 335, 380, 385, 387, 392, 397, 399, 404, 423, 424, 434, 448, 452, 454, 458, 515, 520, 545, 549, 553, 566, 610, 612, 615, 621, 630, 662, 663, 665, 666, 680, 805, 823, 905, 919, 933, 953, 979, 986, 991, 1004, 1066, 1075, 1104, 1134, 1160, 1164, 1208, 1216], "ζ = 1": [58, 58, 64, 64, 103, 103, 103, 103, 119, 119, 141, 141, 141, 141, 154, 154, 167, 167, 177, 177, 181, 181, 202, 202, 218, 218, 228, 228, 230, 230, 268, 268, 271, 271, 303, 303, 304, 304, 321, 321, 341, 341, 368, 368, 394, 394, 414, 414, 417, 417, 439, 439, 446, 446, 461, 461, 477, 477, 546, 546, 559, 559, 618, 618, 622, 622, 661, 661, 664, 664, 750, 750, 797, 797, 897, 897, 939, 939, 988, 988, 1000, 1000, 1076, 1076, 1114, 1114, 1153, 1153, 1208, 1208]}}, "density_of_states": {"bin_width_cm-1": 100, "percent_of_modes": [7, 19, 14, 12, 11, 7, 10, 1, 3, 6, 4, 4, 2]}, "mean_frequency_cm-1": 467, "mean_frequency_by_element_cm-1": {"Zn": 156, "Ti": 348, "P": 635, "O": 489}, "debye_temperature_of_the_mean_frequency_K": 897, "widest_gap_cm-1": 41, "branch_groups": [{"branches": 74, "range_cm-1": [0, 848], "kinetic_energy_percent": {"O": 65, "Ti": 16, "P": 11}}, {"branches": 8, "range_cm-1": [889, 1026], "kinetic_energy_percent": {"O": 74, "P": 24}}, {"branches": 4, "range_cm-1": [1058, 1140], "kinetic_energy_percent": {"O": 79, "P": 20}}, {"branches": 2, "range_cm-1": [1152, 1172], "kinetic_energy_percent": {"O": 63, "P": 36}}, {"branches": 2, "range_cm-1": [1192, 1225], "kinetic_energy_percent": {"O": 64, "P": 36}}], "zero_point_energy_meV_per_atom": 86.9, "vibrational_free_energy_meV_per_atom": {"50 K": 87, "100 K": 85, "200 K": 77, "298 K": 63, "600 K": -14, "1000 K": -168}, "vibrational_entropy_J_per_K_mol_atoms": {"50 K": 1.2, "100 K": 4.4, "200 K": 11.3, "298 K": 17.2, "600 K": 30.9, "1000 K": 42.5}, "isochoric_heat_capacity_J_per_K_mol_atoms": {"50 K": 2.7, "100 K": 6.9, "200 K": 13.0, "298 K": 16.7, "600 K": 21.8, "1000 K": 23.7}, "isochoric_specific_heat_at_298_K_J_per_g_K": 0.655, "mean_on_site_force_constant_N_per_m": {"Zn": 135, "Ti": 458, "P": 979, "O": 326}, "rms_displacement_along_one_axis_at_298_K_Å": {"Zn": 0.108, "Ti": 0.074, "P": 0.078, "O": 0.107}, "rms_displacement_along_one_axis_at_0_K_Å": {"Zn": 0.048, "Ti": 0.04, "P": 0.041, "O": 0.061}, "rms_displacement_by_axis_at_298_K_Å": {"Zn": {"a": 0.11, "b": 0.106, "c": 0.107}, "Ti": {"a": 0.07, "b": 0.08, "c": 0.07}, "P": {"a": 0.077, "b": 0.08, "c": 0.076}, "O": {"a": 0.097, "b": 0.116, "c": 0.107}}}, "structure": {"cell": {"a": 11.137, "b": 17.217, "c": 7.413}, "sites": [["Zn", "8a", 0, 0, 0], ["Ti", "16b", 0.1215, 0.1589, 0.6018], ["P", "16b", 0.0135, 0.1861, 0.0148], ["O", "16b", 0.0108, 0.1036, 0.486], ["O", "16b", 0.0166, 0.3895, 0.6187], ["O", "16b", 0.0293, 0.1642, 0.8162], ["O", "16b", 0.1007, 0.2599, 0.5187], ["O", "16b", 0.1167, 0.2321, 0.089]], "relaxed_in": "r²SCAN", "starting_structure": "a calculated one from the Alexandria database"}, "ground_state": {"method": "r²SCAN", "program": "dft", "energy_above_hull_meV_per_atom": 82, "magnetic_order": "none"}, "notes_on_the_results": {"notes": ["For the interpolation, each force constant, apart from the dipoles' part, which is summed by Ewald's method, is shared among its pair's periodic images, with weights that fall as the seventh power of their distance, and the shares are then adjusted to meet Born and Huang's conditions of rotational invariance and zero stress. That leaves the modes at the superlattice's own wavevectors as they were calculated.", "The zone's boundary is listed only where a wave doubles the cell. The softest mode there has 53% of its kinetic energy on O, 26% on Zn, 11% on P and 10% on Ti. O moves furthest.", "The dispersion's lines are in the reciprocal axes of the conventional cell, and run from Γ up to the wave that doubles the primitive cell. A point with * is interpolated, which is least sure for the lowest branches, and can make a real mode imaginary, or an imaginary one real. At ζ = 0 the longitudinal modes have their shift for that direction."]}, "run_times": {"this_property": ["r²SCAN single point (30 atoms, 4×4×4 k-mesh): 50 s on 4 vCPUs (Intel Xeon).", "r²SCAN single point, 205 runs: from 15 s (30 atoms, 4×4×4 k-mesh) to 1.7 min (60 atoms, 32 k-points) on 16 vCPUs, summing to 2.5 h.", "r²SCAN DFPT permittivity and Born charges with their ground state (30 atoms, 32 k-points, further k-points of its own for the field's response): 40 s on 16 vCPUs (Intel Xeon).", "phonopy, phonon spectrum and thermal properties from given force constants (30 atoms): 25 s on 4 vCPUs (Intel Xeon).", "phonopy, phonon spectrum and thermal properties from given force constants (30 atoms): 1.8 min on 1 vCPU (Intel Xeon).", "phonopy, phonon density of states from given force constants (30 atoms): 36 s on 1 vCPU (Intel Xeon).", "phonopy, phonon dispersion from given force constants (30 atoms): 2 s on 1 vCPU (Intel Xeon).", "Together these used 40 vCPU-hours."]}}